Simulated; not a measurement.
{"formula": "Rb2(H3PO4)(SeO4)", "space_group": "Pc", "property": "dielectric response", "method": {"name": "r²SCAN perturbation theory, at 0 K", "program": "dft"}, "notes": ["Any group that turns in the real crystal, and would add to the static permittivity, is held here in one orientation.", "The indices and the reflectance, at normal incidence, hold well below the gap and above the vibrations, and the polarisability is by Clausius and Mossotti's relation. A single permittivity is a mean over directions, and the single index and the reflectance follow from the mean electronic permittivity. The principal indices are listed lowest first, and the birefringence is their spread.", "Tensors have x along a and y in the plane of a and b, and a Born tensor is that of the atom at its site's listed position, with a row for each direction of the field. An element's sites are numbered in the structure's order.", "The listed frequencies are harmonic, at Γ and transverse, with each degenerate set given once. Stability away from Γ wasn't calculated.", "The static permittivity is for a cell that keeps its shape, so it leaves out any part from a piezoelectric strain.", "The remaining notes are on the crystal's structure and ground state.", "The gap in r²SCAN is typically 20 to 30% too narrow, by our tests."], "caution": "Some of these results are doubtful; see the notes after them.", "values": {"static_permittivity": 5.73, "electronic_permittivity": 2.3, "ionic_permittivity": 3.43, "refractive_index": 1.52, "principal_refractive_indices": [1.498, 1.508, 1.547], "birefringence": 0.048, "reflectance_below_the_gap": 0.042, "electronic_polarisability_Å3_per_formula_unit": 15.9, "static_permittivity_tensor": [[5.02, 0, -0.03], [0, 6.91, 0], [-0.03, 0, 5.27]], "electronic_permittivity_tensor": [[2.25, 0, 0.01], [0, 2.39, 0], [0.01, 0, 2.27]], "born_charges_e": [{"site": "Rb1", "mean": 1.24, "tensor": [[1.32, -0.02, 0.05], [-0.02, 1.12, 0.02], [0.03, 0, 1.26]]}, {"site": "Rb2", "mean": 1.26, "tensor": [[1.27, -0.02, 0.02], [-0.01, 1.27, 0.04], [0.02, -0.02, 1.24]]}, {"site": "H1", "mean": 0.92, "tensor": [[0.39, 0.67, 0.04], [0.28, 2.12, 0.1], [-0.02, -0.11, 0.26]]}, {"site": "H2", "mean": 0.88, "tensor": [[0.24, 0, -0.05], [0.24, 0.57, 0.85], [0.38, 0.45, 1.82]]}, {"site": "H3", "mean": 0.87, "tensor": [[0.38, 0.59, 0], [0.25, 1.94, 0.02], [-0.02, 0.02, 0.28]]}, {"site": "P", "mean": 3.2, "tensor": [[3.12, 0.09, -0.02], [-0.05, 3.48, -0.37], [-0.16, 0.29, 3.0]]}, {"site": "Se", "mean": 3.1, "tensor": [[3.17, 0.04, -0.07], [-0.08, 3.15, -0.33], [-0.19, 0.15, 2.99]]}, {"site": "O1", "mean": -1.29, "tensor": [[-1.33, 0.38, -0.19], [0.39, -1.39, 0.2], [-0.2, 0.29, -1.15]]}, {"site": "O2", "mean": -1.46, "tensor": [[-1.17, 0.33, 0.24], [0.27, -1.55, -0.58], [0.13, -0.53, -1.65]]}, {"site": "O3", "mean": -1.43, "tensor": [[-1.2, -0.5, 0.31], [-0.38, -1.79, 0.32], [0.35, 0.31, -1.29]]}, {"site": "O4", "mean": -1.51, "tensor": [[-1.26, -0.6, -0.4], [-0.54, -2.09, -0.5], [-0.28, -0.13, -1.17]]}, {"site": "O5", "mean": -1.43, "tensor": [[-1.29, -0.46, -0.33], [-0.43, -1.72, -0.42], [-0.28, -0.26, -1.27]]}, {"site": "O6", "mean": -1.51, "tensor": [[-1.03, 0.31, 0.28], [0.17, -1.61, -0.79], [0.08, -0.71, -1.88]]}, {"site": "O7", "mean": -1.47, "tensor": [[-1.19, -0.62, 0.33], [-0.51, -2.01, 0.38], [0.34, 0.25, -1.2]]}, {"site": "O8", "mean": -1.38, "tensor": [[-1.4, 0.33, -0.2], [0.31, -1.49, 0.16], [-0.2, 0.27, -1.24]]}], "infrared_active_frequencies_cm-1": [23, 40, 44, 50, 60, 61, 65, 69, 72, 73, 75, 88, 91, 94, 95, 98, 101, 102, 105, 111, 117, 123, 124, 133, 133, 144, 147, 155, 194, 200, 200, 223, 248, 324, 327, 338, 340, 354, 366, 377, 384, 400, 410, 430, 434, 443, 444, 484, 496, 498, 509, 513, 520, 799, 811, 818, 820, 825, 831, 878, 879, 893, 895, 903, 908, 966, 973, 978, 995, 999, 1006, 1044, 1048, 1201, 1207, 1253, 1253, 1278, 1282, 1319, 1320, 2399, 2408, 2551, 2577, 2711, 2751], "permittivity_that_each_adds": [0.05, 0.02, 0.07, 0.0, 0.03, 0.01, 0.05, 0.02, 0.06, 0.05, 0.01, 0.5, 0.05, 0.3, 0.03, 0.0, 0.31, 0.16, 0.01, 0.0, 0.0, 0.03, 0.04, 0.0, 0.03, 0.02, 0.01, 0.06, 0.22, 0.04, 0.09, 0.08, 0.02, 0.0, 0.0, 0.0, 0.02, 0.01, 0.01, 0.08, 0.07, 0.01, 0.04, 0.04, 0.04, 0.06, 0.02, 0.07, 0.0, 0.0, 0.03, 0.0, 0.02, 0.05, 0.05, 0.02, 0.01, 0.01, 0.04, 0.0, 0.0, 0.0, 0.01, 0.02, 0.02, 0.01, 0.0, 0.03, 0.0, 0.02, 0.01, 0.01, 0.0, 0.01, 0.01, 0.0, 0.0, 0.01, 0.0, 0.01, 0.0, 0.01, 0.08, 0.03, 0.01, 0.02, 0.01], "other_optical_frequencies_cm-1": [], "highest_polar_longitudinal_frequency_cm-1": 2778}, "structure": {"cell": {"a": 7.478, "b": 7.7, "c": 9.683, "beta": 128.17}, "sites": [["Rb", "2a", 0, 0.0689, 0], ["Rb", "2a", 0.2165, 0.4373, 0.436], ["H", "2a", 0.5089, 0.3417, 0.8344], ["H", "2a", 0.6421, 0.2626, 0.2519], ["H", "2a", 0.7306, 0.2267, 0.6061], ["P", "2a", 0.762, 0.4449, 0.4727], ["Se", "2a", 0.469, 0.0626, 0.9695], ["O", "2a", 0.2641, 0.0791, 0.3829], ["O", "2a", 0.4327, 0.2181, 0.0687], ["O", "2a", 0.4662, 0.1527, 0.8125], ["O", "2a", 0.5202, 0.4756, 0.8333], ["O", "2a", 0.7202, 0.0285, 0.6138], ["O", "2a", 0.7846, 0.2935, 0.3761], ["O", "2a", 0.7589, 0.3571, 0.618], ["O", "2a", 0.9509, 0.4282, 0.0537]], "relaxed_in": "r²SCAN", "starting_structure": "a calculated one from the Materials Project"}, "ground_state": {"method": "r²SCAN", "program": "dft", "energy_above_hull_meV_per_atom": 0, "magnetic_order": "none"}, "notes_on_the_results": {"notes": ["Of the 3.43 that the ions add to the mean permittivity, 0.50 comes from the vibration at 88 cm⁻¹ (kinetic energy 44% Rb, 43% O and 10% Se), 0.31 from that at 101 cm⁻¹ (44% Rb, 37% O and 10% Se) and 0.30 from that at 94 cm⁻¹ (46% Rb, 34% O and 13% Se). The polar vibrations' mean frequency, weighted by what each adds and taken over inverse squares, is 112 cm⁻¹. That leaves out those under 44 cm⁻¹, which together add only 0.07.", "The lowest optical vibration's kinetic energy is 47% Rb, 29% O and 17% Se, and the highest one's 93% H.", "The lowest vibration at Γ, at 23 cm⁻¹, is too near zero to tell whether the crystal would distort.", "A proton lies in a short hydrogen bond, which harmonic vibrations describe poorly.", "The remaining notes are on the crystal's structure and ground state.", "Learned potentials relaxed some other structures of this formula and put them higher, and DFT didn't calculate them, so one may still be lower."], "on_the_method": {"known_error": "In our tests against measurements, in r²SCAN, electronic permittivities of main-group and closed-shell compounds were typically 4% too high (65 crystals), and static ones under 20 were 4% off (85, mostly measured at room temperature), but no tested crystal was molecular or hydrogen-bonded."}}, "run_times": {"this_property": ["r²SCAN DFPT Γ-point phonons, permittivity and Born charges with their ground state (30 atoms, 3×3×3 k-mesh, further k-points of its own for the field's response): 55 s on 16 vCPUs (AMD EPYC)."]}}